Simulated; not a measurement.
{"formula": "Hg2CdTe3", "space_group": "Cc", "property": "surface energy and work function", "of": {"face": "(1 1 0)", "terminations": ["Hg, with Te at 0.28 Å, Hg at 1.11 Å, Te at 1.38 Å and Cd at 2.20 Å beneath it as cut", "Te, with Hg at 0.27 Å, Te at 1.10 Å, Hg at 1.37 Å, Te at 2.20 Å and Cd at 2.48 Å beneath it as cut"]}, "method": {"name": "r²SCAN+rVV10 on a slab", "program": "dft", "known_error": "In our r²SCAN tests, work functions were 0.2 eV too low on average and up to 0.7 (37 faces of 16 crystals), and five elements' mean surface energies within 21% of measurement; compounds' are untested."}, "notes": ["The surface stress is rough: in our test on one face of a metal, it went from 0.8 to 1.9 N/m with the mesh and the thickness.", "The cut breaks 7.9 Hg–Te (2.82 to 2.83 Å) bonds per nm², for the two new faces together.", "The slab's two sides differ, so its energy and stress are their means, and any pair of numbers is in the order of the terminations.", "The slab is bare and stoichiometric. A learned potential (PET-OMat) chose its cut and starting positions, from which r²SCAN+rVV10 relaxed it, with its middle held. A reconstruction may have been missed, and no other thickness was tried.", "The values leave out spin–orbit coupling."], "caution": "Some of these results are doubtful; see the notes after them.", "structure": {"cell": {"a": 7.987, "b": 13.836, "c": 7.992, "beta": 109.48}, "sites": [["Hg", "4a", 0, 0.0832, 0], ["Hg", "4a", 0.0005, 0.25, 0.5005], ["Cd", "4a", -0.0003, 0.4166, 0.9997], ["Te", "4a", 0.3745, 0.4165, 0.1249], ["Te", "4a", 0.3755, 0.0829, 0.1256], ["Te", "4a", 0.3757, 0.2498, 0.6253]], "relaxed_in": "r²SCAN+rVV10", "starting_structure": "a calculated one from the Alexandria database", "slab": {"atoms": 24, "thickness_A": 13.2, "surface_cell": {"a": 7.99, "b": 7.99, "gamma": 80.4}}}, "values": {"mean_surface_energy_J_per_m2": 0.37, "work_function_eV": null, "mean_tensile_surface_stress_averaged_over_directions_N_per_m": 0.1, "outer_atoms_move_out_from_slab_middle_A": [{"Hg": -1.1}, {"Te": 0.08}]}, "ground_state": {"method": "r²SCAN+rVV10", "program": "dft", "energy_above_hull_meV_per_atom": 4, "magnetic_order": "none"}, "notes_on_the_results": {"notes": ["The crystal has next to no gap, but the slab has one of 0.32 eV, and its Fermi level is taken at the middle of that. So its levels are unreliable, and aren't given as values.", "Relaxing moves Hg atoms by up to 1.3 Å, so the values are of a face that has rearranged, and may no longer end as it was cut.", "The atoms of so soft a crystal can stay where the learned potential left them, with forces under the limit, so the outer atoms' moves are unsure.", "Another cut of this face gives 0.38 J/m², as the mean of its two sides.", "The remaining notes are on the crystal's structure and ground state.", "In r²SCAN+rVV10, a gap as narrow as this crystal's is often half the real one, or less."]}, "run_times": {"this_property": ["The learned potential PET-OMat, first guess at the structure, which DFT may not use (12 atoms): 9 s on 4 vCPUs (AMD EPYC).", "The learned potential PET-OMat, screening and relaxations of candidate slabs, 3 runs (at most 112 atoms): from 62 s (1 face) to 5.8 min (15 faces) on 16 vCPUs (AMD EPYC), summing to 8.1 min.", "r²SCAN+rVV10 relaxation in a fixed cell, 5 runs (24 atoms, 25 k-points, cell with vacuum): from 53 s (4 steps) to 3.1 min (7 steps) on 16 vCPUs, summing to 12 min.", "r²SCAN+rVV10 single point, 6 runs: from 54 s (12 atoms, 441 k-points) to 2.2 min (24 atoms, 49 k-points, cell with vacuum) on 16 vCPUs (AMD EPYC), summing to 11 min.", "r²SCAN+rVV10 single point (24 atoms, 49 k-points, cell with vacuum): 5.6 min on 4 vCPUs (Intel Xeon 6975P-C).", "r²SCAN+rVV10 single point (12 atoms, 490 k-points): 6 s on one H100 GPU.", "r²SCAN+rVV10 single point with band energies (24 atoms, 49 k-points, bands at 20 k-points, cell with vacuum): 7 s on one H100 GPU.", "r²SCAN+rVV10 single point with band energies, 2 runs (24 atoms, 49 k-points, bands at 20 k-points, cell with vacuum): 2.6 to 3.0 min each on 16 vCPUs (AMD EPYC).", "Together these used 10 vCPU-hours and 12 s of an H100.", "These runs were for 5 cuts of its faces together."]}}